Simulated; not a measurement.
{"material": "Ag(111) on Ti₅Si₃(10−10) (Mn₅Si₃ structure)", "family": "metal films on silicides and a germanide", "design": {"metal": "Ag(111)", "substrate": "Ti5Si3(10-10)"}, "interface": "Ag(111) on Ti₅Si₃(10−10) (Mn₅Si₃ structure)", "metal_structure": "fcc", "model": "A clean film on a clean face, at 0 K. It is strained to a common cell with at least six of its atoms to a layer, and never to a smaller one or a multiple of that, even where the two lattices match, so it usually meets the face at many different sites. The work of adhesion is the work to part them, or twice the metal's surface energy if that is less. The contact angle follows from it by the Young–Dupré equation.", "method": "r²SCAN+rVV10 with PAW at 450 eV, in the DFT code. The learned potential PET-MAD searched for the face's reconstruction and the film's placing, and DFT relaxed the lowest that it found, with the ceramic's lower half held and the film's outer layers rigid. There is no dipole correction. Each material's crystal and surface energy, and an insulator's band edges, were calculated once beforehand, and aren't among this design's timed runs.", "check_against_measurements": {"summary": "No measurement of wetting was found for these crystals, so the values are unchecked. On insulating oxides and halides, the same method's changes were 0.73 J/m² off, against 0.84 for predicting none.", "properties": {}}, "known_limit": "The work to part is the strained film's, while the metal's surface energy is the unstrained one. The contact angle, the cap on the work of adhesion and any interface energy therefore mix the two, and may be biased where the strain changes the film's area by over 5%, as it does in this cell. The size of that bias wasn't calculated.", "work_of_adhesion_J_per_m2": 2.39, "work_to_part_J_per_m2": 2.39, "work_to_part_before_sides_relax_J_per_m2": 2.49, "work_to_part_by_PET_MAD_J_per_m2": 1.98, "given_back_as_sides_relax_J_per_m2": {"film": 0.07, "ceramic": 0.03}, "contact_angle_degrees": 22, "metal_surface_energy_J_per_m2": 1.24, "ceramic_surface_energy_mean_of_both_faces_J_per_m2": 2.5, "first_layer_above_highest_ceramic_atom_angstrom": 2.03, "first_layer_to_nearest_ceramic_atom": {"Ag–Si": {"least_angstrom": 2.52, "mean_angstrom": 2.65, "film_atoms": 10, "film_atoms_near_the_least": 10, "near_means_within_angstrom": 0.35}, "Ag–Ti": {"least_angstrom": 2.67, "mean_angstrom": 2.94, "film_atoms": 10, "film_atoms_near_the_least": 4, "near_means_within_angstrom": 0.35}}, "in_the_top_angstrom_of_a_cell_of_the_bare_face": "2 Si and 4 Ti", "area_angstrom2": 75.8, "film_principal_strains": [0.0316, 0.0218], "angle_as_laid_between_film_shortest_in_plane_bond_and_face_shortest_repeat_degrees": 30.2, "k_mesh": [5, 2, 1], "crystals": ["Ti₅Si₃ is indexed in P63/mcm, with a = 7.432 Å, c = 5.100 Å, as DFT relaxed it. It started from the Crystallography Open Database's entry 1541130, which PET-MAD relaxed first."], "structure_relaxed_by_PET_MAD": {"cell_angstrom": [[0.0, 5.1, 0.0], [-14.864, 0.0, 0.0], [0.0, 0.0, 31.616]], "elements": ["Si", "Si", "Si", "Si", "Ti", "Ti", "Ti", "Ti", "Ti", "Ti", "Ti", "Ti", "Si", "Si", "Ti", "Ti", "Ti", "Ti", "Si", "Si", "Ti", "Ti", "Ti", "Ti", "Ti", "Ti", "Ti", "Ti", "Si", "Si", "Si", "Si", "Si", "Si", "Si", "Si", "Ti", "Ti", "Ti", "Ti", "Ti", "Ti", "Ti", "Ti", "Si", "Si", "Ti", "Ti", "Ti", "Ti", "Si", "Si", "Ti", "Ti", "Ti", "Ti", "Ti", "Ti", "Ti", "Ti", "Si", "Si", "Si", "Si", "Ag", "Ag", "Ag", "Ag", "Ag", "Ag", "Ag", "Ag", "Ag", "Ag", "Ag", "Ag", "Ag", "Ag", "Ag", "Ag", "Ag", "Ag", "Ag", "Ag", "Ag", "Ag", "Ag", "Ag", "Ag", "Ag", "Ag", "Ag", "Ag", "Ag", "Ag", "Ag", "Ag", "Ag", "Ag", "Ag", "Ag", "Ag", "Ag", "Ag"], "positions_angstrom": [[-5.969, 1.273, 5.5], [-13.401, 1.273, 5.5], [-1.464, 3.825, 5.5], [-8.896, 3.825, 5.5], [-3.716, 5.099, 5.896], [-11.148, 5.099, 5.896], [-3.718, 2.549, 5.88], [-11.15, 2.549, 5.88], [-6.492, 3.821, 6.388], [-13.923, 3.821, 6.388], [-0.942, 1.277, 6.388], [-8.374, 1.277, 6.388], [-4.537, 3.82, 8.013], [-11.969, 3.82, 8.013], [-5.578, 1.273, 8.05], [-13.01, 1.273, 8.05], [-1.857, 3.827, 8.05], [-9.289, 3.827, 8.05], [-2.897, 1.278, 8.013], [-10.329, 1.278, 8.013], [-0.925, 1.276, 9.636], [-8.357, 1.276, 9.636], [-6.508, 3.825, 9.636], [-13.94, 3.825, 9.636], [-3.716, 5.1, 10.157], [-11.148, 5.1, 10.157], [-3.716, 2.55, 10.16], [-11.148, 2.55, 10.16], [-1.457, 3.825, 10.553], [-8.889, 3.825, 10.553], [-5.974, 1.275, 10.553], [-13.406, 1.275, 10.553], [-2.263, 1.272, 11.941], [-9.696, 1.283, 11.941], [-5.168, 3.835, 11.942], [-12.6, 3.823, 11.942], [-0.002, -0.007, 12.331], [-7.429, 0.014, 12.33], [0.004, 2.542, 12.331], [-7.433, 2.564, 12.33], [-2.785, 3.818, 12.871], [-10.218, 3.832, 12.87], [-4.644, 1.286, 12.87], [-12.076, 1.27, 12.87], [-0.8, 3.805, 14.484], [-8.233, 3.853, 14.481], [-1.904, 1.253, 14.478], [-9.335, 1.299, 14.478], [-5.524, 3.852, 14.479], [-12.956, 3.804, 14.479], [-6.627, 1.304, 14.481], [-14.06, 1.253, 14.483], [-4.7, 1.334, 16.157], [-12.132, 1.23, 16.157], [-2.723, 3.778, 16.165], [-10.153, 3.888, 16.166], [0.059, 5.053, 16.62], [-7.484, 5.162, 16.613], [-0.049, 2.504, 16.619], [-7.371, 2.612, 16.614], [-5.163, 3.923, 16.991], [-12.593, 3.744, 16.99], [-2.261, 1.198, 16.99], [-9.691, 1.371, 16.99], [-11.106, 7.657, 18.929], [-9.545, 4.965, 19.034], [-14.006, 7.756, 19.173], [-12.654, 5.241, 19.039], [-16.974, 7.798, 19.039], [-15.639, 5.214, 19.188], [-20.085, 7.522, 19.037], [-18.545, 5.096, 18.929], [-23.064, 7.54, 19.181], [-21.443, 4.999, 19.165], [-11.119, 4.235, 21.354], [-9.672, 6.762, 21.426], [-14.074, 4.318, 21.457], [-12.563, 6.821, 21.431], [-17.081, 4.27, 21.435], [-15.564, 6.871, 21.461], [-19.973, 4.214, 21.422], [-18.52, 6.785, 21.353], [-23.004, 4.223, 21.447], [-21.497, 6.772, 21.446], [-11.105, 5.964, 23.763], [-9.619, 3.414, 23.763], [-14.078, 5.964, 23.763], [-12.591, 3.414, 23.763], [-17.05, 5.964, 23.763], [-15.564, 3.414, 23.763], [-20.023, 5.964, 23.763], [-18.537, 3.414, 23.763], [-22.996, 5.964, 23.763], [-21.509, 3.414, 23.763], [-11.105, 7.664, 26.116], [-9.618, 5.114, 26.116], [-14.078, 7.664, 26.116], [-12.591, 5.114, 26.116], [-17.05, 7.664, 26.116], [-15.564, 5.114, 26.116], [-20.023, 7.664, 26.116], [-18.537, 5.114, 26.116], [-22.996, 7.664, 26.116], [-21.509, 5.114, 26.116]]}, "structure_relaxed_by_DFT": {"cell_angstrom": [[0.0, 5.1, 0.0], [-14.864, 0.0, 0.0], [0.0, 0.0, 31.616]], "elements": ["Si", "Si", "Si", "Si", "Ti", "Ti", "Ti", "Ti", "Ti", "Ti", "Ti", "Ti", "Si", "Si", "Ti", "Ti", "Ti", "Ti", "Si", "Si", "Ti", "Ti", "Ti", "Ti", "Ti", "Ti", "Ti", "Ti", "Si", "Si", "Si", "Si", "Si", "Si", "Si", "Si", "Ti", "Ti", "Ti", "Ti", "Ti", "Ti", "Ti", "Ti", "Si", "Si", "Ti", "Ti", "Ti", "Ti", "Si", "Si", "Ti", "Ti", "Ti", "Ti", "Ti", "Ti", "Ti", "Ti", "Si", "Si", "Si", "Si", "Ag", "Ag", "Ag", "Ag", "Ag", "Ag", "Ag", "Ag", "Ag", "Ag", "Ag", "Ag", "Ag", "Ag", "Ag", "Ag", "Ag", "Ag", "Ag", "Ag", "Ag", "Ag", "Ag", "Ag", "Ag", "Ag", "Ag", "Ag", "Ag", "Ag", "Ag", "Ag", "Ag", "Ag", "Ag", "Ag", "Ag", "Ag", "Ag", "Ag"], "positions_angstrom": [[-5.969, 1.273, 5.5], [-13.401, 1.273, 5.5], [-1.464, 3.825, 5.5], [-8.896, 3.825, 5.5], [-3.716, 5.099, 5.896], [-11.148, 5.099, 5.896], [-3.718, 2.549, 5.88], [-11.15, 2.549, 5.88], [-6.492, 3.821, 6.388], [-13.923, 3.821, 6.388], [-0.942, 1.277, 6.388], [-8.374, 1.277, 6.388], [-4.537, 3.82, 8.013], [-11.969, 3.82, 8.013], [-5.578, 1.273, 8.05], [-13.01, 1.273, 8.05], [-1.857, 3.827, 8.05], [-9.289, 3.827, 8.05], [-2.897, 1.278, 8.013], [-10.329, 1.278, 8.013], [-0.925, 1.276, 9.636], [-8.357, 1.276, 9.636], [-6.508, 3.825, 9.636], [-13.94, 3.825, 9.636], [-3.716, 5.1, 10.157], [-11.148, 5.1, 10.157], [-3.716, 2.55, 10.16], [-11.148, 2.55, 10.16], [-1.457, 3.825, 10.553], [-8.889, 3.825, 10.553], [-5.974, 1.275, 10.553], [-13.406, 1.275, 10.553], [-2.263, 1.267, 11.942], [-9.695, 1.282, 11.942], [-5.168, 3.834, 11.942], [-12.6, 3.818, 11.942], [-0.002, -0.013, 12.326], [-7.43, 0.014, 12.327], [0.002, 2.537, 12.327], [-7.433, 2.564, 12.325], [-2.787, 3.818, 12.863], [-10.219, 3.834, 12.862], [-4.643, 1.285, 12.861], [-12.075, 1.267, 12.861], [-0.797, 3.796, 14.472], [-8.23, 3.854, 14.471], [-1.885, 1.239, 14.463], [-9.316, 1.312, 14.461], [-5.544, 3.864, 14.463], [-12.975, 3.787, 14.464], [-6.63, 1.307, 14.471], [-14.062, 1.244, 14.471], [-4.698, 1.326, 16.127], [-12.132, 1.219, 16.128], [-2.722, 3.767, 16.133], [-10.156, 3.878, 16.132], [0.051, 5.046, 16.592], [-7.469, 5.154, 16.589], [-0.04, 2.497, 16.59], [-7.384, 2.604, 16.591], [-5.157, 3.909, 16.966], [-12.589, 3.733, 16.969], [-2.264, 1.186, 16.97], [-9.696, 1.356, 16.966], [-11.111, 7.637, 18.84], [-9.53, 4.928, 18.966], [-13.998, 7.759, 19.109], [-12.68, 5.246, 18.978], [-16.968, 7.804, 18.974], [-15.664, 5.219, 19.121], [-20.12, 7.484, 18.97], [-18.557, 5.078, 18.839], [-23.085, 7.514, 19.122], [-21.439, 4.972, 19.108], [-11.128, 4.234, 21.252], [-9.692, 6.758, 21.344], [-14.082, 4.327, 21.361], [-12.561, 6.828, 21.34], [-17.09, 4.276, 21.344], [-15.565, 6.881, 21.364], [-19.961, 4.21, 21.339], [-18.52, 6.784, 21.251], [-23.009, 4.23, 21.354], [-21.5, 6.778, 21.356], [-11.105, 5.967, 23.636], [-9.619, 3.417, 23.636], [-14.078, 5.967, 23.636], [-12.592, 3.417, 23.636], [-17.051, 5.967, 23.636], [-15.564, 3.417, 23.636], [-20.023, 5.967, 23.636], [-18.537, 3.417, 23.636], [-22.996, 5.967, 23.636], [-21.51, 3.417, 23.636], [-11.105, 7.667, 25.989], [-9.619, 5.117, 25.989], [-14.078, 7.667, 25.989], [-12.592, 5.117, 25.989], [-17.051, 7.667, 25.989], [-15.564, 5.117, 25.989], [-20.023, 7.667, 25.989], [-18.537, 5.117, 25.989], [-22.996, 7.667, 25.989], [-21.51, 5.117, 25.989]]}, "run_times": ["search of a film's placings with PET-MAD (104 atoms): 56 s on 16 vCPUs (Intel Xeon).", "r²SCAN+rVV10 relaxation of a slab, 5 runs (40 to 104 atoms): 34 to 635 s each on 16 vCPUs (AMD EPYC, Intel Xeon)."]}